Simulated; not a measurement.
{"formula": "BaNpNbO6", "space_group": "P-31c", "property": "magnetic ground state among collinear orders", "method": {"name": "r²SCAN", "program": "dft", "known_error": "On compounds of Ce, Yb and the actinides in our tests, it told rightly whether a magnet has a net moment or is an antiferromagnet in 29 of 41, and gave moments to 30 of 43 that have no magnetic order."}, "notes": ["The moments are spins alone, and a site's is that within a sphere whose radius is about 0.4 of its atom's shortest bond.", "The values with spin–orbit coupling rest on a further run, with no atom moved and the spins started along c. All the others leave it out. A small change in an actinide's spin doesn't show that the coupling matters little.", "A partly filled 5f shell has several states in r²SCAN, and a calculation can end in one that is up to 0.1 eV per atom above the lowest, with another gap and another ranking of the magnetic orders.", "The moments on neptunium are the spins alone, without the orbital moment, which opposes the spin and is usually as large or larger. The real moments on neptunium, and their order, may be quite different, or they may vanish.", "r²SCAN puts the filled 5f levels of neptunium too high and the empty ones too low, so the real gap may be much wider than r²SCAN's, as it was by 1.5 to 2 eV in our tests of three dioxides.", "With spin–orbit coupling a gap in r²SCAN is usually too narrow, so it needn't be nearer the real one than the gap without."], "caution": "Some of these results are doubtful; see the notes after them.", "values": {"magnetic_order": "ferromagnetic", "kind_of_order_is_decided_in_this_method": false, "net_moment_μB_per_formula_unit": 2.0, "magnetisation_T": 0.15, "site_moments_μB": {"Np": 1.8, "O": -0.03}, "with_spin_orbit": {"sizes_of_spin_moments_μB": {"Np": 1.67}, "net_spin_moment_μB_per_formula_unit": 1.88}, "without_it_on_the_same_k_points": {"sizes_of_spin_moments_μB": {"Np": 1.8}, "net_spin_moment_μB_per_formula_unit": 2.0}, "list_of_orders": [{"order": "parallel spins", "energy_meV_per_magnetic_atom": 0}, {"order": "spins opposed in none of the Np–Np pairs at 5.60 Å and half at 6.44 Å", "energy_meV_per_magnetic_atom": 0.1}, {"order": "spins opposed in none of the Np–Np pairs at 5.60 Å and all at 6.44 Å", "energy_meV_per_magnetic_atom": 0.1}, {"order": "spins opposed in 2/3 of the Np–Np pairs at 5.60 Å and 2/3 at 6.44 Å", "energy_meV_per_magnetic_atom": 4.6}]}, "structure": {"cell": {"a": 5.604, "c": 11.134}, "sites": [["Ba", "2b", 0, 0, 0], ["Np", "2c", "1/3", "2/3", 0.25], ["Nb", "2d", "2/3", "1/3", 0.25], ["O", "12i", 0.0178, 0.3935, 0.6502]], "relaxed_in": "r²SCAN", "starting_structure": "a calculated one from the Alexandria database"}, "ground_state": {"method": "r²SCAN", "program": "dft", "energy_above_hull_meV_per_atom": 92}, "notes_on_the_results": {"notes": ["By their coarse meshes of k-points, the list's energies can be several meV off.", "The magnetic order is undecided, since the lowest states are too close to rank with confidence. One of them has opposed spins and no net moment, and the values are for another.", "This is the lowest state found from seven collinear starts. The list's distances and energies, per Np, are from rougher runs with fewer k-points, on the structure relaxed from parallel spins. The list leaves out further states, from +4.6 up.", "A run with spin–orbit coupling can settle in several states, so it was started both afresh and from the saved density of a run without the coupling. The start from the density gives the values with the coupling, since it ended 115 meV per Np atom below the fresh start, which had a gap of 0.12 eV. These starts can't rule out a still lower state. Each run that read the density was on the DFT code, and its time includes a repeat of the run that saved it."]}}